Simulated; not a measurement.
{"formula": "Cr6AlSi", "space_group": "Pm-3", "property": "orbital make-up of the electronic states", "method": {"name": "r²SCAN, with Löwdin's projections of the states", "program": "our DFT code", "known_error": "In our tests on 61 crystals, our DFT code and VASP agreed within 0.05 eV on a centre and 1 point on a share nine times in ten, but another choice of orbitals often changes a share by 10 to 60% of itself, and typically moves a centre by 0.1 eV, or by 0.3 for an early metal's d and 0.7 for a metal's p."}, "notes": ["Our DFT code projects the states on free atoms' orbitals, made orthogonal by Löwdin's method, and our own script averages over energy, so counts and shares are approximate.", "A shell's centre is the mean energy of the middle 80% of its filled states, over all its element's atoms, and its marks are the means around their 10% and 90% points. Its count includes its share of the bonds, so a formally empty shell has one too.", "Energies are from the Fermi level, and states are counted down to −17 eV. A shell may have gaps between its marks, so its centre is a mean and needn't be a level. Weight in a distant band can pull a mark far out, and the centre too.", "Densities of states are of both spins, and are converged to about 5%, except beside narrow peaks and in dips. Those at the Fermi level are averaged over about 0.1 eV, so beside a steep edge they take in its tail.", "The rest of the states lies in shells that aren't named, such as most elements' outer s, or in no orbital, as between the atoms. Most metals' empty p shells aren't projected on, so their neighbours' counts and shares take in part of that weight.", "The remaining notes are on the crystal's structure and ground state.", "r²SCAN puts the magnetic metals Cr, Fe and Co too low in energy beside many of their compounds, so one that has been made can seem unstable, most of all where that element is among its competing phases.", "r²SCAN can give a metal moments that are too large, or that the real one lacks, and can choose the wrong order."], "caution": "The crystal's structure or ground state is in some doubt; see the notes after the results.", "values": {"filled_shells": {"Cr 3d": {"electrons_per_atom": 5.2, "centre_eV": -2.3, "lower_mark_eV": -4.4, "upper_mark_eV": -0.7}, "Al 3p": {"electrons_per_atom": 2.5, "centre_eV": -3.29, "lower_mark_eV": -5.8, "upper_mark_eV": -1.1}, "Si 3p": {"electrons_per_atom": 3.0, "centre_eV": -4.2, "lower_mark_eV": -6.0, "upper_mark_eV": -1.6}}, "states_at_the_fermi_level_per_eV_per_atom": 0.44, "mean_states_per_eV_per_atom_in_ranges_from_the_fermi_level": {"−1.5 to 0 eV": 0.82, "−0.3 to 0 eV": 0.46, "0 to 0.3 eV": 0.56, "0 to 1.5 eV": 0.89}, "shares_at_the_fermi_level_percent": {"Cr 3d": 84, "Al 3p": 3, "Si 3p": 3, "the rest": 9}, "states_at_the_fermi_level_per_eV_per_atom_of_its_element": {"Cr 3d": 0.49, "Al 3p": 0.12, "Si 3p": 0.11}}, "structure": {"cell": {"a": 4.63}, "sites": [["Cr", "6f", 0.2549, 0, 0.5], ["Al", "1a", 0, 0, 0], ["Si", "1b", 0.5, 0.5, 0.5]], "relaxed_in": "r²SCAN", "starting_structure": "a calculated one from the Alexandria database"}, "ground_state": {"method": "r²SCAN", "program": "our DFT code", "energy_above_hull_meV_per_atom": 101, "magnetic_order": "antiferromagnetic"}, "notes_on_the_results": {"notes": ["Within 1.5 eV of the Fermi level the density of states, per eV and atom and averaged over about 0.1 eV, is highest (1.43) at −0.70 eV. Within 1.5 eV of the Fermi level it is lowest (0.41) at −0.10 eV.", "The remaining notes are on the crystal's structure and ground state.", "In its magnetic order, a distortion strains the crystal by up to 1.0%, which is averaged out in the structure that is given."]}, "run_times": {"this_property": ["Our DFT code, r²SCAN single point with density of states (8 atoms, 8×8×8 k-mesh, 14×14×14 k-mesh for the density of states, spin-polarised): 73 s on 16 vCPUs (AMD EPYC)."]}}